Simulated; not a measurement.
{"formula": "K3OBr", "space_group": "Pm-3m", "property": "refractive index and optical absorption", "method": {"name": "r²SCAN+rVV10 by independent particles, moved to HSE06's gap, without excitons, local fields, phonons or spin–orbit coupling", "program": "dft", "known_error": "In our tests on 54 crystals with direct gaps over 1.2 eV, it missed the refractive index measured below the gap by 3% on average, while Abbe numbers were about a quarter too high, and absorption near the edge was often only half the measured."}, "notes": ["The onsets share the error of HSE06's gap. In our tests on 150 semiconductors to which it gave 1 to 4 eV, HSE06 missed the measured gap by 0.3 eV on average, and was up to about 1 eV too narrow in ionic ones.", "The remaining notes are on the crystal's structure and ground state.", "The gap in r²SCAN+rVV10 is typically 20 to 30% too narrow, by our tests."], "caution": "Some of these results are doubtful; see the notes after them.", "structure": {"cell": {"a": 5.149}, "sites": [["K", "3c", 0, 0.5, 0.5], ["O", "1b", 0.5, 0.5, 0.5], ["Br", "1a", 0, 0, 0]], "relaxed_in": "r²SCAN+rVV10", "starting_structure": "a calculated one from the Materials Project"}, "values": {"refractive_index_at_long_wavelengths": 1.64, "electronic_permittivity": 2.7, "refractive_index_at_589_nm": 1.73, "abbe_number": null, "onset_of_direct_absorption_at_1_per_μm_eV": 2.23, "onset_above_band_gap_eV": 0.03, "onset_of_direct_absorption_at_10_per_μm_eV": 5.46, "direct_absorption_at_589_nm_per_μm": 0, "efficiency_of_an_ideal_solar_cell_0.5_μm_thick_by_direct_absorption_percent": 16.5}, "ground_state": {"method": "r²SCAN+rVV10", "program": "dft", "energy_above_hull_meV_per_atom": 3, "magnetic_order": "none"}, "notes_on_the_results": {"notes": ["Every transition is moved up by 0.88 eV, which makes the least direct gap 2.20 eV, as in HSE06. That is also its band gap.", "The transition across r²SCAN+rVV10's least direct gap, at Γ, is weak: its Kane energy 2|p|²/m is 0.74 eV, as a mean over polarisations. That is summed over the 3 transitions within about 0.03 eV of the lowest. No transition at that point up to 3.0 eV higher has a mean Kane energy of 1 eV.", "Up to 9 eV, the mean ε₂, smoothed, has a peak of 0.35 at 2.6 eV.", "The index rises by 0.0151 from 656 to 486 nm, for an Abbe number of 48.2, which doesn't count, since the crystal absorbs at or near those wavelengths.", "Sunlight (AM1.5G) offers 10.7 mA/cm² above the band gap of 2.20 eV, of which a film 500 nm thick on a mirror, with no reflection at its front, absorbs 9.5. With only the radiative loss of a perfect absorber with that gap, a film's efficiency would be 16.5%."]}, "run_times": {"this_property": ["HSE06 single point with band energies (5 atoms, 108 k-points, bands at 1 k-point): 10 s on 16 vCPUs (AMD EPYC).", "r²SCAN+rVV10 single point with independent-particle optics, 2 runs (5 atoms, 128 k-points): 5 s (1 k-point for the optics, 9 empty bands) and 23 s (26 empty bands) on 4 vCPUs (AMD EPYC).", "Together these used 4.5 vCPU-minutes."]}}